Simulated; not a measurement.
{"formula": "Nb3Ir", "space_group": "Pm-3n", "property": "magnetic order and moments", "units": {"net spin moment": "μB per formula unit"}, "notes": ["The measured volume is a single paper's, mostly at room temperature, and other papers' can differ from it by 1 or 2%.", "A hybrid's magnetic order is among a few collinear orders from r²SCAN's search.", "A ground state's net spin moment is of the spins alone.", "A ground state's magnetic order is among collinear orders.", "The starting structure is a measured one from the Crystallography Open Database, with 8 atoms in the primitive cell.", "Each ground state has the lowest of a few collinear magnetic orders, which needn't be the real crystal's.", "A method without structure_from relaxed the crystal itself. Its time sums all of its runs on this crystal, with any search of magnetic orders. A method with structure_from starts from that ground state, whose runs its time leaves out, and so does one with relaxed_again_from, which then relaxes the crystal by its own method. Runs on elements and free atoms, which many crystals share, are mostly left out too. Machines differ, so like runs' times can differ severalfold. K-points are counted before symmetry."], "calculated": {"the local density approximation": [{"method": "LDA", "program": "our DFT code", "values": {"magnetic order": "none", "net spin moment": 0.0}, "volume_above_measured_percent": -2.9, "vCPU_hours": 0.059, "longest_run": "Our DFT code, LDA relaxation (8 atoms, 500 k-points, 4 steps): 11 s on 4 vCPUs (AMD EPYC)"}], "GGAs": [{"method": "AM05", "program": "VASP 6.6.1", "values": {"magnetic order": "none", "net spin moment": 0.0}, "volume_above_measured_percent": -1.6}, {"method": "BLYP", "program": "our DFT code", "values": {"magnetic order": "none", "net spin moment": 0.0}, "volume_above_measured_percent": 6.0, "vCPU_hours": 0.15, "longest_run": "Our DFT code, BLYP single point (16 atoms, 128 k-points, spin-polarised, light settings): 39 s on 4 vCPUs (Intel Xeon)"}, {"method": "PBE", "program": "our DFT code", "values": {"magnetic order": "none", "net spin moment": 0.0}, "volume_above_measured_percent": 1.9, "vCPU_hours": 0.14, "longest_run": "Our DFT code, PBE single point (16 atoms, 128 k-points, spin-polarised, light settings): 26 s on 4 vCPUs (Intel Xeon)"}, {"method": "PBEsol", "program": "our DFT code", "values": {"magnetic order": "none", "net spin moment": 0.0}, "volume_above_measured_percent": -1.2, "vCPU_hours": 0.056, "longest_run": "Our DFT code, PBEsol relaxation (8 atoms, 7×7×7 k-mesh, 5 steps): 10 s on 4 vCPUs (Intel Xeon)"}, {"method": "revPBE", "program": "our DFT code", "values": {"magnetic order": "none", "net spin moment": 0.0}, "volume_above_measured_percent": 3.0, "vCPU_hours": 0.16, "longest_run": "Our DFT code, revPBE single point (16 atoms, 128 k-points, spin-polarised, light settings): 41 s on 4 vCPUs (Intel Xeon)"}, {"method": "RPBE", "program": "our DFT code", "values": {"magnetic order": "none", "net spin moment": 0.0}, "volume_above_measured_percent": 3.4, "vCPU_hours": 0.13, "longest_run": "Our DFT code, RPBE single point (16 atoms, 128 k-points, spin-polarised, light settings): 25 s on 4 vCPUs (Intel Xeon)"}], "GGAs with dispersion forces": [{"method": "BEEF-vdW", "program": "VASP 6.6.1", "values": {"magnetic order": "none", "net spin moment": 0.0}, "volume_above_measured_percent": 2.4}, {"method": "optB86b-vdW", "program": "VASP 6.6.1", "values": {"magnetic order": "none", "net spin moment": 0.0}, "volume_above_measured_percent": 0.4}, {"method": "optB88-vdW", "program": "VASP 6.6.1", "values": {"magnetic order": "none", "net spin moment": 0.0}, "volume_above_measured_percent": 1.9}, {"method": "PBE+D3", "program": "our DFT code", "values": {"magnetic order": "none", "net spin moment": 0.0}, "volume_above_measured_percent": -1.3, "vCPU_hours": 0.079, "longest_run": "Our DFT code, PBE+D3 single point with band energies (8 atoms, 500 k-points, bands at 78 k-points): 21 s on 4 vCPUs (Intel Xeon)"}, {"method": "rev-vdW-DF2", "program": "VASP 6.6.1", "values": {"magnetic order": "none", "net spin moment": 0.0}, "volume_above_measured_percent": 0.5}, {"method": "revPBE+D3", "program": "our DFT code", "values": {"magnetic order": "none", "net spin moment": 0.0}, "volume_above_measured_percent": -3.0, "vCPU_hours": 0.063, "longest_run": "Our DFT code, revPBE+D3 single point with band energies (8 atoms, 500 k-points, bands at 78 k-points): 15 s on 4 vCPUs (Intel Xeon)"}, {"method": "rVV10", "program": "VASP 6.6.1", "values": {"magnetic order": "none", "net spin moment": 0.0}, "volume_above_measured_percent": 4.4}, {"method": "vdW-DF-cx", "program": "VASP 6.6.1", "values": {"magnetic order": "none", "net spin moment": 0.0}, "volume_above_measured_percent": -0.7}, {"method": "vdW-DF2", "program": "VASP 6.6.1", "values": {"magnetic order": "none", "net spin moment": 0.0}, "volume_above_measured_percent": 8.6}, {"method": "vdW-DF3-opt2", "program": "VASP 6.6.1", "values": {"magnetic order": "none", "net spin moment": 0.0}, "volume_above_measured_percent": 0.3}], "meta-GGAs": [{"method": "LAK", "program": "VASP 6.6.1", "values": {"magnetic order": "none", "net spin moment": 0.0}, "volume_above_measured_percent": 4.5}, {"method": "MS2", "program": "VASP 6.6.1", "values": {"magnetic order": "none", "net spin moment": 0.0}, "volume_above_measured_percent": -0.4}, {"method": "revTPSS", "program": "VASP 6.6.1", "values": {"magnetic order": "none", "net spin moment": 0.0}, "volume_above_measured_percent": -0.5}, {"method": "r²SCAN", "program": "our DFT code", "values": {"magnetic order": "none", "net spin moment": 0.0}, "volume_above_measured_percent": 1.0, "vCPU_hours": 0.086, "longest_run": "Our DFT code, r²SCAN single point (8 atoms, 686 k-points): 13 s on 4 vCPUs (AMD EPYC)"}, {"method": "r²SCAN", "program": "VASP 6.6.1", "values": {"magnetic order": "none", "net spin moment": 0.0}, "volume_above_measured_percent": 1.1}, {"method": "r²SCAN+D3", "program": "our DFT code", "values": {"magnetic order": "none", "net spin moment": 0.0}, "volume_above_measured_percent": -0.4, "vCPU_hours": 0.077, "longest_run": "Our DFT code, r²SCAN+D3 relaxation (8 atoms, 7×7×7 k-mesh, 5 steps): 13 s on 4 vCPUs (Intel Xeon)"}, {"method": "r²SCAN+D4", "program": "our DFT code", "values": {"magnetic order": "none", "net spin moment": 0.0}, "volume_above_measured_percent": 0.4, "vCPU_hours": 0.084, "longest_run": "Our DFT code, r²SCAN+D4 single point with band energies (8 atoms, 500 k-points, bands at 78 k-points): 25 s on 4 vCPUs (Intel Xeon)"}, {"method": "r²SCAN+rVV10", "program": "our DFT code", "values": {"magnetic order": "none", "net spin moment": 0.0}, "volume_above_measured_percent": 0.3, "vCPU_hours": 0.084, "longest_run": "Our DFT code, r²SCAN+rVV10 single point (8 atoms, 256 k-points, spin-polarised, light settings): 12 s on 4 vCPUs (AMD EPYC)"}, {"method": "SCAN", "program": "VASP 6.6.1", "values": {"magnetic order": "none", "net spin moment": 0.0}, "volume_above_measured_percent": 0.0}], "hybrid functionals": [{"method": "B3LYP", "program": "our DFT code", "values": {"magnetic order": "none", "net spin moment": 0.0}, "volume_above_measured_percent": 3.5, "vCPU_hours": 1.4, "longest_run": "Our DFT code, B3LYP relaxation (8 atoms, 5×5×5 k-mesh, 5 steps): 2.6 min on 16 vCPUs (AMD EPYC)"}, {"method": "HSE06", "program": "our DFT code", "values": {"magnetic order": "none", "net spin moment": 0.0}, "volume_above_measured_percent": 0.0, "vCPU_hours": 0.89, "longest_run": "Our DFT code, HSE06 relaxation (8 atoms, 5×5×5 k-mesh, 5 steps): 71 s on 16 vCPUs (Intel Xeon)"}, {"method": "HSE06+D3", "program": "our DFT code", "values": {"magnetic order": "none", "net spin moment": 0.0}, "volume_above_measured_percent": -4.0, "vCPU_hours": 0.95, "longest_run": "Our DFT code, HSE06+D3 relaxation (8 atoms, 5×5×5 k-mesh, 5 steps): 76 s on 16 vCPUs (AMD EPYC)"}, {"method": "HSEsol", "program": "our DFT code", "values": {"magnetic order": "none", "net spin moment": 0.0}, "volume_above_measured_percent": -1.9, "vCPU_hours": 0.93, "longest_run": "Our DFT code, HSEsol relaxation (8 atoms, 5×5×5 k-mesh, 5 steps): 79 s on 16 vCPUs (AMD EPYC)"}, {"method": "PBE0", "program": "our DFT code", "values": {"magnetic order": "none", "net spin moment": 0.0}, "volume_above_measured_percent": 0.1, "vCPU_hours": 1.2, "longest_run": "Our DFT code, PBE0 single point (8 atoms, 5×5×5 k-mesh, spin-polarised): 96 s on 16 vCPUs (Intel Xeon)"}, {"method": "r²SCAN0", "program": "our DFT code", "qualified_as": {"magnetic order": "with moments that are too faint to trust"}, "values": {"magnetic order": "ferromagnetic", "net spin moment": 0.13}, "volume_above_measured_percent": -0.2, "vCPU_hours": 2.5, "longest_run": "Our DFT code, r²SCAN0 relaxation (8 atoms, 5×5×5 k-mesh, spin-polarised, 5 steps): 3.4 min on 16 vCPUs (AMD EPYC)"}, {"method": "r²SCANh", "program": "our DFT code", "values": {"magnetic order": "none", "net spin moment": 0.0}, "volume_above_measured_percent": 0.6, "vCPU_hours": 0.97, "longest_run": "Our DFT code, r²SCANh relaxation (8 atoms, 5×5×5 k-mesh, 4 steps): 60 s on 16 vCPUs (Intel Xeon)"}]}, "without_a_value": [{"methods": ["OFR2 in VASP"], "why": "It gave no result. The electrons did not reach self-consistency."}]}